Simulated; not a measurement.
{"material": "amorphous SiO₂/largely crystalline HfO₂ with an oxide layer of 75% Li and 25% Ba", "family": "dipole layers between amorphous silica and largely crystalline hafnia", "design": {"dopant": "Li", "codopant": "Ba", "share": 25}, "added_cations_1e14_per_cm2": {"Ba": 1.81, "Li": 5.44}, "method": "Learned potentials made this structure. NEP89 quenched the two films, and PET-MAD relaxed them, and then, with every mass set to 25 u, melted the middle of the stack at 5000 K, held it at 3200 K for 4.5 ps, cooled it to 1400 K in 9 ps and then to 100 K, and relaxed it. r²SCAN at 500 eV (PAW, Γ point, dipole correction) then relaxed it for up to 12 steps, towards 0.12 eV/Å. Atoms tagged 0 stayed where the potentials put them, and those tagged 2 moved as one body. The undoped stacks' and crystalline oxides' values were calculated beforehand in the DFT code, with the same PAW files. A threshold shift is the vacuum step of a blank, which is the same stack with a layer of HfO₂, less this stack's.", "check_against_measurements": "This method missed its check: for six elements, differences between mean shifts were 0.32 V off, where 0.25 was allowed and predicting no change gives 0.44. That supports a large change's direction, and not its size. The other quantities are unchecked. No measured shift was compared for Ba. No measured shift was compared for Li.", "limits": "There is no silicon channel, gate metal or fixed charge, and the layer was put at the interface by hand. The potentials have no explicit long-range electrostatics. PET-MAD's energies favour large dipoles more than r²SCAN's do, so it probably exaggerates differences between layers. The slab's free faces can set its gap. The melt's height is fixed by an assumed volume for each oxide, which the added thickness mostly repeats.", "note": "This is one small glass. Its step scatters from glass to glass by 0.6 to 1.2 V, depending on the layer, so only the mean of many is a prediction. A state's shares are as the DFT code divides it among the atoms, and another division would give other shares.", "zero_of_the_shifts": "The blank only adds HfO₂ to HfO₂, which should shift nothing, yet its vacuum step lies 0.26 ± 0.05 V from that of the stack with no layer, for an unknown cause. So the zero of these shifts is unsure by about that much, and those from the blank were mostly more negative than the measured ones.", "threshold_shift_of_all_cells_V": {"mean": -1.077, "standard_error": 0.077, "cells": 126, "mean_from_the_stack_with_no_layer": -0.805}, "r2SCAN": {"vacuum_step_hafnia_less_silica_eV": 0.886, "slab_gap_eV": 3.202, "highest_filled_state_shares": {"O": 0.95, "Si": 0.0, "Hf": 0.04, "Li": 0.01, "Ba": 0.0}, "lowest_empty_state_shares": {"O": 0.68, "Si": 0.29, "Hf": 0.0, "Li": 0.02, "Ba": 0.0}, "threshold_shift_V": -2.47, "largest_force_left_eV_per_angstrom": 0.108, "dopants": {"Ba": {"effective_coordination_number": 5.88, "oxygen_bond_angstrom": 2.718, "share_of_its_oxygens_on_Si": 0.36, "share_of_its_oxygens_on_Hf": 0.82}, "Li": {"effective_coordination_number": 3.06, "oxygen_bond_angstrom": 1.95, "share_of_its_oxygens_on_Si": 0.4, "share_of_its_oxygens_on_Hf": 0.85}}, "Si_O_Si_bridges": 44, "oxygens_on_one_Si": 8, "O_O_bonds": 0}, "structure_from_the_learned_potentials": {"cell_angstrom": [10.5, 10.5, 28.0], "elements": "O O Si O O O O Si O O O Si O O O Si O Si Si O O O O O O O Si O Si Si O O O Si O O Si O Si O Si O O O O Si O O Si O Si O O O O Si O O Si O O Si Si O O Si Si O Si Si O O O Hf O Hf O Hf Hf Hf Hf Hf O O O O O Hf O O O O O O O Hf O Hf O Hf O Hf O O Hf O Hf O Hf O O O Hf O O O O Hf O O O O O Hf O Hf Hf O O O Hf O Hf O O O O Hf O Hf O O O O O Li Li Ba Li Li Li O O Ba O Li O", "tags": "0111011001111001111101001101100101010000011001100000110001111011000011011112221212222212111212112221222111221211112221221212112112111111222221211111111111111", "positions_angstrom": [[8.967, 6.445, 8.297], [9.727, 0.012, 14.457], [1.711, 2.847, 11.824], [5.059, 6.858, 9.815], [9.405, 0.626, 8.183], [9.7, 5.855, 12.791], [9.402, 4.808, 10.442], [9.169, 3.607, 6.428], [5.308, 5.463, 5.47], [5.584, 3.758, 12.963], [1.199, 9.158, 11.962], [9.144, 6.972, 13.888], [5.012, 9.319, 13.652], [7.286, 8.563, 8.061], [1.901, 3.538, 7.71], [1.359, 10.392, 10.982], [7.49, 0.367, 9.873], [2.058, 4.35, 9.078], [9.086, 0.032, 9.608], [2.539, 9.927, 9.888], [4.008, 9.13, 7.55], [3.626, 4.751, 9.295], [6.119, 5.39, 7.902], [0.86, 5.498, 8.971], [5.416, 10.429, 11.393], [8.796, 8.414, 13.068], [3.455, 10.267, 8.546], [8.141, 3.597, 12.317], [5.664, 0.135, 13.026], [6.698, 5.622, 6.35], [3.082, 10.198, 5.388], [10.336, 0.463, 10.544], [2.336, 0.606, 7.722], [8.415, 9.741, 14.052], [7.866, 4.524, 6.003], [1.844, 1.217, 11.852], [9.377, 0.523, 6.556], [7.292, 7.122, 5.995], [1.704, 3.716, 6.108], [3.676, 7.601, 5.254], [1.979, 0.696, 6.127], [4.757, 1.388, 13.511], [3.99, 7.438, 15.148], [3.804, 6.419, 7.434], [4.608, 0.813, 9.068], [4.315, 2.972, 13.625], [6.157, 2.399, 10.746], [8.884, 2.026, 6.104], [8.414, 7.812, 8.972], [9.402, 3.874, 8.014], [4.685, 5.792, 8.625], [0.396, 0.261, 5.979], [1.75, 3.354, 10.3], [9.162, 9.258, 17.231], [2.661, 4.949, 5.545], [9.754, 5.168, 8.918], [0.123, 4.007, 5.746], [0.294, 3.464, 12.408], [6.609, 3.651, 11.724], [7.266, 0.254, 13.324], [7.614, 7.33, 10.333], [7.172, 8.71, 6.427], [9.516, 4.432, 12.011], [6.498, 5.001, 10.854], [8.358, 9.813, 6.058], [4.127, 9.036, 5.933], [3.829, 6.07, 5.852], [2.122, 2.226, 5.551], [6.272, 6.606, 10.917], [5.924, 0.892, 10.166], [5.762, 9.239, 5.761], [9.43, 8.9, 9.576], [7.374, 9.036, 15.176], [7.18, 2.816, 17.606], [2.205, 4.099, 16.939], [3.767, 9.264, 21.211], [0.266, 5.383, 22.691], [2.014, 1.428, 22.314], [3.709, 8.088, 17.064], [7.263, 4.02, 21.221], [5.546, 5.534, 18.612], [2.016, 6.68, 22.319], [9.006, 5.43, 20.739], [7.268, 7.828, 22.746], [9.003, 0.18, 20.728], [0.265, 7.826, 22.741], [3.617, 9.397, 18.99], [0.265, 4.017, 21.216], [7.238, 9.461, 19.039], [1.981, 6.691, 16.838], [5.581, 4.119, 17.19], [5.518, 8.15, 20.93], [7.199, 1.459, 19.062], [2.014, 5.429, 20.735], [0.245, 4.285, 19.044], [0.163, 7.818, 16.948], [7.263, 2.575, 22.743], [7.265, 9.266, 21.211], [9.012, 2.904, 20.927], [9.044, 5.446, 18.605], [9.014, 8.15, 20.927], [0.264, 9.265, 21.212], [7.26, 0.133, 22.685], [0.236, 1.381, 18.347], [5.904, 7.587, 14.505], [0.423, 9.452, 19.12], [9.011, 1.43, 22.313], [5.513, 2.904, 20.929], [1.986, 0.345, 18.408], [5.516, 5.432, 20.737], [5.607, 1.547, 16.945], [3.987, 3.403, 15.1], [9.051, 0.316, 18.553], [8.39, 1.36, 16.829], [3.767, 0.13, 22.684], [2.017, 2.901, 20.924], [0.265, 2.573, 22.736], [7.366, 8.176, 17.436], [5.512, 0.181, 20.725], [3.766, 7.825, 22.741], [8.636, 4.169, 17.006], [2.015, 8.15, 20.927], [3.879, 6.707, 18.489], [5.517, 6.679, 22.324], [5.47, 9.287, 17.131], [3.798, 2.816, 17.163], [5.513, 1.426, 22.314], [0.327, 6.763, 18.683], [3.757, 4.207, 19.048], [0.257, 0.133, 22.684], [5.434, 0.271, 18.617], [8.896, 6.754, 17.005], [1.979, 5.326, 18.485], [7.203, 6.729, 18.85], [6.102, 6.825, 16.46], [2.414, 1.346, 16.602], [7.262, 5.383, 22.701], [9.014, 6.681, 22.323], [3.762, 2.573, 22.743], [3.765, 4.017, 21.218], [2.012, 0.178, 20.731], [3.749, 1.474, 18.771], [3.765, 5.383, 22.693], [7.285, 4.224, 19.156], [1.93, 9.207, 16.94], [6.845, 0.416, 15.984], [7.667, 5.567, 16.02], [1.795, 9.994, 14.374], [4.527, 8.563, 11.845], [10.054, 8.389, 11.622], [1.709, 8.106, 19.178], [7.702, 6.416, 14.356], [2.979, 3.311, 12.707], [0.074, 2.625, 16.125], [10.332, 7.389, 14.912], [2.909, 5.466, 15.633], [5.783, 7.162, 12.345]]}, "structure_after_r2SCAN": {"cell_angstrom": [10.5, 10.5, 28.0], "elements": "O O Si O O O O Si O O O Si O O O Si O Si Si O O O O O O O Si O Si Si O O O Si O O Si O Si O Si O O O O Si O O Si O Si O O O O Si O O Si O O Si Si O O Si Si O Si Si O O O Hf O Hf O Hf Hf Hf Hf Hf O O O O O Hf O O O O O O O Hf O Hf O Hf O Hf O O Hf O Hf O Hf O O O Hf O O O O Hf O O O O O Hf O Hf Hf O O O Hf O Hf O O O O Hf O Hf O O O O O Li Li Ba Li Li Li O O Ba O Li O", "tags": "0111011001111001111101001101100101010000011001100000110001111011000011011112221212222212111212112221222111221211112221221212112112111111222221211111111111111", "positions_angstrom": [[8.967, 6.445, 8.297], [9.555, -0.246, 14.434], [1.674, 2.773, 11.759], [5.068, 6.862, 9.782], [9.405, 0.626, 8.183], [9.632, 5.716, 12.768], [9.371, 4.753, 10.414], [9.169, 3.607, 6.428], [5.308, 5.463, 5.47], [5.527, 3.673, 13.046], [1.124, 9.064, 11.855], [8.944, 6.778, 13.846], [4.788, 9.199, 13.565], [7.286, 8.563, 8.061], [1.901, 3.538, 7.71], [1.327, 10.341, 10.953], [7.482, 0.376, 9.868], [2.047, 4.341, 9.084], [9.07, 0.037, 9.613], [2.526, 9.893, 9.859], [4.008, 9.13, 7.55], [3.613, 4.758, 9.292], [6.119, 5.39, 7.902], [0.86, 5.498, 8.971], [5.393, 10.275, 11.304], [8.661, 8.222, 13.006], [3.455, 10.267, 8.546], [8.088, 3.483, 12.273], [5.532, -0.028, 12.951], [6.698, 5.622, 6.35], [3.082, 10.198, 5.388], [10.324, 0.474, 10.527], [2.336, 0.606, 7.722], [8.228, 9.505, 14.029], [7.866, 4.524, 6.003], [1.835, 1.152, 11.81], [9.377, 0.523, 6.556], [7.292, 7.122, 5.995], [1.704, 3.716, 6.108], [3.676, 7.601, 5.254], [1.979, 0.696, 6.127], [4.668, 1.281, 13.312], [3.673, 7.216, 14.92], [3.804, 6.419, 7.434], [4.608, 0.813, 9.068], [4.197, 2.828, 13.546], [6.075, 2.338, 10.799], [8.884, 2.026, 6.104], [8.414, 7.812, 8.972], [9.402, 3.874, 8.014], [4.685, 5.792, 8.625], [0.396, 0.261, 5.979], [1.691, 3.294, 10.236], [8.752, 8.658, 17.175], [2.661, 4.949, 5.545], [9.754, 5.168, 8.918], [0.123, 4.007, 5.746], [0.245, 3.35, 12.342], [6.529, 3.59, 11.775], [7.12, 0.048, 13.294], [7.605, 7.279, 10.312], [7.172, 8.71, 6.427], [9.463, 4.319, 11.974], [6.432, 4.939, 10.882], [8.358, 9.813, 6.058], [4.127, 9.036, 5.933], [3.829, 6.07, 5.852], [2.122, 2.226, 5.551], [6.259, 6.554, 10.894], [5.901, 0.846, 10.182], [5.762, 9.239, 5.761], [9.416, 8.904, 9.565], [7.138, 8.721, 15.035], [6.752, 2.206, 17.409], [1.776, 3.451, 16.784], [3.387, 8.502, 21.055], [-0.115, 4.621, 22.535], [1.634, 0.665, 22.159], [3.379, 7.455, 16.91], [6.882, 3.258, 21.065], [5.167, 4.842, 18.528], [1.635, 5.918, 22.163], [8.625, 4.668, 20.584], [6.887, 7.066, 22.59], [8.623, -0.583, 20.572], [-0.115, 7.064, 22.586], [3.279, 8.684, 18.828], [-0.116, 3.255, 21.061], [6.825, 8.784, 18.917], [1.671, 6.096, 16.769], [5.179, 3.518, 17.049], [5.138, 7.388, 20.774], [6.755, 0.816, 18.896], [1.634, 4.667, 20.58], [-0.154, 3.536, 18.866], [-0.15, 7.315, 17.035], [6.882, 1.813, 22.588], [6.884, 8.504, 21.056], [8.631, 2.142, 20.772], [8.681, 4.75, 18.434], [8.634, 7.388, 20.771], [-0.117, 8.503, 21.057], [6.879, -0.629, 22.53], [-0.175, 0.618, 18.247], [5.645, 7.361, 14.404], [0.189, 8.593, 18.888], [8.63, 0.667, 22.158], [5.133, 2.141, 20.774], [1.607, -0.346, 18.278], [5.136, 4.67, 20.582], [5.153, 0.95, 16.794], [3.635, 3.032, 15.002], [8.545, -0.273, 18.416], [7.938, 0.719, 16.682], [3.386, -0.632, 22.528], [1.636, 2.138, 20.769], [-0.115, 1.811, 22.581], [7.032, 7.51, 17.332], [5.132, -0.582, 20.57], [3.385, 7.062, 22.586], [8.195, 3.562, 16.792], [1.635, 7.388, 20.771], [3.582, 6.041, 18.338], [5.136, 5.917, 22.168], [5.16, 8.714, 16.927], [3.395, 2.188, 17.062], [5.132, 0.664, 22.158], [-0.03, 6.009, 18.597], [3.346, 3.486, 18.888], [-0.124, -0.63, 22.528], [5.033, -0.378, 18.482], [8.601, 6.156, 16.905], [1.568, 4.627, 18.353], [6.819, 6.03, 18.676], [5.794, 6.322, 16.169], [2.04, 0.736, 16.475], [6.881, 4.621, 22.546], [8.633, 5.918, 22.167], [3.381, 1.81, 22.588], [3.385, 3.254, 21.062], [1.632, -0.585, 20.576], [3.349, 0.79, 18.654], [3.384, 4.62, 22.537], [6.925, 3.509, 19.001], [1.651, 8.619, 16.778], [6.293, -0.271, 15.908], [7.377, 5.061, 15.747], [1.731, 9.492, 14.372], [4.391, 8.429, 11.756], [9.986, 8.279, 11.663], [1.594, 7.346, 19.032], [7.495, 6.168, 14.183], [2.982, 3.302, 12.531], [-0.338, 1.942, 15.99], [10.066, 7.168, 14.93], [2.461, 4.694, 15.527], [5.681, 7.105, 12.276]]}, "run_times": ["melt and quench of 2 cells with the learned potential PET-MAD, 64 runs (157 atoms): 1,957 to 4,808 s each on 4 vCPUs (AMD EPYC, Intel Xeon).", "r²SCAN relaxation, 126 runs (157 atoms): 85 to 944 s each on 16 vCPUs (AMD EPYC, Intel Xeon).", "HSE06 single point, 4 runs (157 atoms): 383 to 562 s each on 16 vCPUs (AMD EPYC)."]}